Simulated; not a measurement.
{"step": "SiH3N(CH3)2* → N(CH3)2* + SiH3*", "covered_by": "Si*, 18 in the cell, or 15.6 a nm²", "face": "NiSi₂(111)", "about": "Part of a network of reactions for the thermal atomic layer deposition of NiSi2 on itself. The slab was cut from the crystal at rev-vdW-DF2's lattice (a = 5.437 Å), and is 10.9 Å thick, with its lowest 50% of atoms held and Si outermost. In rev-vdW-DF2 it had the lowest surface energy of 18 endings of 9 low-index faces that aren't polar, each in its smallest cell, at chemical potentials midway between those of the film's equilibria with its two neighbouring solids. In rev-vdW-DF2's tests of this slab with Cl, CO and an adatom, a finer k-mesh than the energies' moved an energy of adsorption by up to 0.02 eV (2.5%), a wider cell (where the site was the same) by 0.009 eV (1.1%), and more held layers by 0.01 eV (1.2%), where the percentages are of those energies' mean size.", "method": "Plane-wave PAW DFT in our DFT code. rev-vdW-DF2 made the structures and vibrations, from starts that learned potentials proposed, and r²SCAN+rVV10, optB88-vdW and RPBE are single points on those structures. optB88-vdW is close kin to rev-vdW-DF2, so their agreement shows little. RPBE has no dispersion, so it binds large fragments too weakly, to the slab and to each other. A star marks what is adsorbed. Energies are electronic, with no zero-point energy unless they say so. PET-MAD ran with D3 dispersion. The slab is Ni36Si72, with its lowest 54 atoms held, in a cell of 1.15 nm² by 30 Å, with a dipole correction. Its k-mesh is 2×2 shifted for structures and 3×3 shifted for energies, which are extrapolated from a Gaussian smearing of 0.2 eV. Each energy had a search for lower electronic states. rev-vdW-DF2's also tested for a magnet, and the other methods have spin only where it found one. In a bond or a structure the slab's atoms are marked (s) and the layer's (l), and z is from the slab's highest atom under the layer alone. Atoms count as bonded within 1.22 times the sum of their covalent radii plus 0.1 Å, and hollows of different stacking aren't told apart. Wavenumbers are with the slab held still, so by the reduced mass the stretch of a bond to one of its atoms is too low, by up to about half where that atom is much the lighter. The layer is held still too, so the stretch of a heavy atom's bond to one of its light atoms can be several times too low. The layer serves as the surface. Its atoms stay near their places in the lowest arrangement found in which all touch the slab, and none of the slab's moves by over about 1.8 Å. Each energy is taken against that layer alone. Whatever the equation names is added to the whole layer. Whether such a layer would form, or last at a process's temperature, isn't tested here. Each reactant and product is at its lowest found, in a cell of its own with the whole layer. But SiH3N(CH3)2* was sought by landing the free molecule, so a lower form may lie behind a barrier. A path may pass through such a form, and the values still count from the given one.", "the_layer_alone_in_rev-vdW-DF2": {"copies_by_their_bonds": {"Si to 1 Ni and 3 Si": 9, "Si to 1 Si": 9}, "contacts_of_bonding_length_between_copies": {"Si–Si": 27}}, "search": "The learned potential PET-MAD began 18 scans and 40 guesses with the bonds half made, and refined the lowest. DFT tried 2 of its lowest paths, and a lower one may exist. Moves between sites are taken to be faster than the step.", "known_errors": ["Against 15 barriers of small molecules on Ru, Rh, Ir and NiAl, derived from measurements (three are those of functionals that match molecular beams, one of them RPBE), the mean absolute error was 0.41 eV (46% of the mean size) in rev-vdW-DF2, 0.50 (55%) in r²SCAN+rVV10, 0.35 (39%) in optB88-vdW and 0.16 (18%) in RPBE. On average rev-vdW-DF2 put the 7 from the gas 0.56 eV (77%) too low, the 5 splittings on the surface 0.29 eV (31%) too low and the 3 recombinations 0.28 eV (22%) too high. In rev-vdW-DF2, 29 differences between them of over 0.2 eV (0.87 on average) were 58% off, and 86% had the right sign. So rev-vdW-DF2 missed our pass mark (0.2 eV and 25%, with differences under 50% off and 85% right in sign). RPBE met it. Trends between faces are barely tested. No measured case had a halogen, a precursor or a large ligand, or was on Mo or a silicide.", "That check is of clean faces. Among spectators only two values were checked, water's binding among O on Ru and CO's barrier to burning among O on Rh (with 0.44 of a layer, against the measured 0.5), and the mean absolute error was 0.18 eV (20% of the mean size) in rev-vdW-DF2, 0.33 (37%) in r²SCAN+rVV10, 0.18 (21%) in optB88-vdW and 0.27 (30%) in RPBE. These are too few for a pass.", "A lower arrangement may exist. A fragment that is no step's reactant has seldom had such a start.", "Of 161 random states and tops on covered faces, a search twice as long from another seed found one lower by over 0.1 eV for 29 (18%), by 1.12 eV at most, and only a higher one for 25. It found one for 1 of the 2 that had none.", "In 14 random cases with no spin in the narrower cells, VASP's r²SCAN+rVV10 gave the saddles' heights over their two ends within 0.008 eV of this program's on average (1.0% of their mean size), and 0.04 eV at worst."], "outcome": "The top is a saddle that was converged on DFT's forces, with a negative curvature along its mode. DFT relaxations from its two sides gave the structures before and after it. Those could stop at 0.05 eV/Å, so either may be a shelf and no true minimum.", "top_above_the_reactants_eV": {"covered": {"rev-vdW-DF2": 0.52, "r²SCAN+rVV10": 0.54, "optB88-vdW": 0.56, "RPBE": 0.42, "range": "0.14 eV, 27% of their mean size (0.04 eV without RPBE)"}}, "top_above_the_free_molecule_eV": {"covered": {"rev-vdW-DF2": -0.34, "r²SCAN+rVV10": -0.4, "optB88-vdW": -0.53, "RPBE": 0.67, "range": "1.20 eV, 247% of their mean size (0.19 eV without RPBE)", "signs": "differ, but only by RPBE's"}}, "rates": {"about": "By transition-state theory, at kT/h over the highest in free energy of the top and the two sides, with no tunnelling, diffusion or count of equivalent paths. Where two fragments meet, a constant is per site, and is to be multiplied by both coverages. The adsorbate's atoms vibrate harmonically on a rigid slab, with imaginary modes and those under 50 cm⁻¹ raised to that, which understates the entropy of what is loosely bound. They leave out the layer's own vibrations and the entropy of its arrangements. The products apart have no energy here, so no rise to them is counted.", "°C": [200, 300, 400], "forward": {"rev-vdW-DF2_zero_point_change_to_the_top_eV": -0.04, "rev-vdW-DF2_prefactor_over_the_top_at_300_°C_per_s": "3.3e+12", "log10_rate_constant_per_s": {"rev-vdW-DF2": [7.4, 8.3, 9.0], "r²SCAN+rVV10": [7.2, 8.1, 8.8], "optB88-vdW": [7.0, 8.0, 8.7], "RPBE": [8.5, 9.2, 9.7], "range": [1.5, 1.2, 1.0], "range_without_RPBE": [0.4, 0.3, 0.3]}}, "from_the_gas": {"about": "Of an ideal gas that is trapped at every collision, and then either leaves or takes this step, on 15 sites a nm².", "collisions_per_site_and_s_at_10_Pa": [9300.0, 8500.0, 7800.0], "log10_chance_per_collision": {"rev-vdW-DF2": [-2.3, -2.7, -3.0], "r²SCAN+rVV10": [-1.7, -2.3, -2.6], "optB88-vdW": [-0.4, -1.1, -1.6], "RPBE": [-13.0, -11.6, -10.6], "range": [12.6, 10.5, 9.0], "range_without_RPBE": [1.9, 1.6, 1.4]}}}, "in_rev-vdW-DF2": {"apart": {"SiH3N(CH3)2*": "N to 1 Si", "SiH3*": "Si to 1 Si"}, "along_the_path": {"before": {"eV_against_the_top_on_the_structures_mesh": -0.53, "parting_N5–Si10_Å": 1.84, "bonded": "N to 1 Si"}, "top": {"eV_against_the_top_on_the_structures_mesh": 0.0, "parting_N5–Si10_Å": 2.04, "bonded": "N to 1 Si; Si to 1 Si"}, "after": {"eV_against_the_top_on_the_structures_mesh": -0.77, "parting_N5–Si10_Å": 3.38, "bonded": "N to 1 Si; Si to 1 Si"}}, "at_the_top": {"bonds_to_the_slab_Å": {"N5–Si(l)": [1.89], "Si10–Si(l)": [2.72]}, "own_bonds_Å": {"C1–N5": 1.49, "N5–C6": 1.49, "N5–Si10": 2.04, "Si10–H11": 1.51, "Si10–H12": 1.51, "Si10–H13": 1.49}, "bader_charge_e": -0.33, "bader_charges_e": {"C1": 0.26, "N5": -1.45, "C6": 0.28, "Si10": 2.35}, "work_function_eV": {"the_layer_alone": 4.77, "with_it": 3.95}, "wavenumbers_cm-1": "257i 42 75 90 189 215 239 263 273 296 309 409 477 500 663 845 867 874 995 1044 1066 1095 1144 1202 1379 1405 1423 1434 1444 1451 2000 2042 2136 2920 2930 2995 3000 3004 3022", "structure_Å": "C1 0.00 0.00 5.29; H2 -0.67 0.66 4.72; H3 -0.34 -1.04 5.19; H4 -0.03 0.29 6.35; N5 1.40 0.13 4.79; C6 2.29 -0.75 5.59; H7 2.25 -0.44 6.64; H8 1.95 -1.80 5.51; H9 3.32 -0.68 5.22; Si10 1.97 2.07 5.11; H11 1.53 3.52 5.05; H12 1.68 1.79 6.57; H13 3.44 1.96 4.91; Si(l) 1.49 -0.12 2.92; Si(l) 1.52 2.16 2.43"}}, "notes": ["SiH3N(CH3)2* is taken as it lands from the gas, with no full bond from its Si to the slab. A form with one may be much lower, and may be the one in which it lands on another face.", "The clean face's top is no saddle.", "The two faces' tops are bound in unlike ways, so their difference includes a change of path.", "In RPBE the reactant lies above the free molecule at this structure, so barriers and rates from that state mean little there."], "doubts": ["Some of these results are doubtful; see the notes after them."], "notes_on_the_results": {"doubts": ["SiH3N(CH3)2* moves an atom of the slab or the layer by 1.18 Å, so it doesn't simply lie on the face as that was cut.", "SiH3* moves an atom of the slab or the layer by 1.41 Å, so it doesn't simply lie on the face as that was cut.", "The top moves an atom of the slab or the layer by 1.26 Å, so it doesn't simply lie on the face as that was cut."]}, "run_times": ["a search for a fragment's layers with the learned potential PET-MAD (129 atoms): 3,088 s on 16 vCPUs (AMD EPYC).", "anneals by molecular dynamics, and relaxations with a learned potential, and not DFT (126 atoms): 99 s on one shared H100.", "relaxations with a learned potential, and not DFT (126 atoms): 1 s on one shared H100.", "rev-vdW-DF2 relaxation of a slab in our DFT code, 2 runs (126 atoms): 75 to 89 s each on 16 vCPUs (AMD EPYC).", "rev-vdW-DF2 single point on a slab in our DFT code, with a search for lower electronic states, 4 runs (126 to 139 atoms): 62 to 612 s each on 16 vCPUs (AMD EPYC, Intel Xeon).", "a search for a fragment's poses with the learned potential PET-MAD (139 atoms): 1,220 s on 16 vCPUs (AMD EPYC).", "a search for a step's saddles with the learned potential PET-MAD (139 atoms): 4,813 s on 16 vCPUs (Intel Xeon).", "rev-vdW-DF2 search for a saddle and its ends in our DFT code, with the learned potential PET-MAD choosing the steps (139 atoms): 1,354 s on 16 vCPUs (Intel Xeon).", "r²SCAN+rVV10 single point on a slab in our DFT code, with a search for lower electronic states, 2 runs (126 to 139 atoms): 190 to 443 s each on 16 vCPUs (AMD EPYC, Intel Xeon).", "optB88-vdW single point on a slab in our DFT code, with a search for lower electronic states, 2 runs (126 to 139 atoms): 115 to 143 s each on 16 vCPUs (Intel Xeon).", "RPBE single point on a slab in our DFT code, with a search for lower electronic states, 2 runs (126 to 139 atoms): 53 to 62 s each on 16 vCPUs (AMD EPYC).", "rev-vdW-DF2 force constants of an adsorbate by finite differences in our DFT code, 3 runs (139 atoms): 461 to 1,252 s each on 16 vCPUs (AMD EPYC, Intel Xeon)."]}